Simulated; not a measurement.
{"film": "amorphous In–Ga–Zn oxide (In:Ga:Zn = 2:2:1)", "defect": "one added H", "method": "Plane-wave PAW DFT in VASP 6.6.1, with the potentials In_d, Ga_d_GW, Zn, O and H, at 450 eV, in a periodic amorphous cell of about 72 metal atoms, made self-consistent at the one k-point (¼, ¼, ¼). Each run begins with a rough one in PBEsol, which in a charged cell gives a BRMIX warning, as it starts from neutral atoms. Every run is a single point at a structure that r²SCAN relaxed in our DFT code, in a cell that a learned potential had quenched. A defect's structure is a minimum from a search about one site. It needn't be the lowest there, nor its charge the stable one. The cell has one defect for about 100 O, and a uniform background cancels any charge. Its O are matched to the perfect film's by the least movement, which also names any vacant site, and a distance from the defect is from the nearest of that site and its H. r²SCAN and LAK are meta-GGAs, and HSE06 is a screened hybrid. A hyperfine coupling, as ESR or ENDOR sees it, is between the cell's one unpaired electron and a nucleus, with the atoms at rest, scalar relativity and no spin–orbit coupling. It has an isotropic (Fermi contact) part and a dipolar one, and its principal values include both. The core's polarisation is included for O, and left out for the metals. The nuclear g-factors are 5.586 for ¹H, −0.758 for ¹⁷O, 1.231 for ¹¹⁵In, 1.344 for ⁶⁹Ga and 0.350 for ⁶⁷Zn, from PySCF's table. An atom's spin is that within its own sphere, so the atoms' spins add up to less than one, and H's small sphere holds only about 37% of a neutral H atom's. The spread is the share of the atoms over which the spin lies, by the participation ratio of their spins' sizes. The pattern's standard deviation is that in field of all the ESR lines together, resolved splittings included, from the couplings of all the cell's In, Ga and H, taken as those isotopes, over all directions, at a g of 2 and in a much greater field. It isn't one line's width, and where one nucleus gives most of it, ESR may see separate lines. In, Ga and Zn count as bonded to O within 2.65, 2.35 and 2.5 Å, and to H within 2.45, 2.2 and 2.25, and H to O within 1.3.", "film's_making": "The film is modelled by 8 cubic, periodic and stoichiometric cells of 168 atoms, with no surface and no hydrogen of their own. A learned potential cooled each from a melt, at 10 K/ps from 1,900 to 700 K, at no pressure. r²SCAN relaxed the cells to zero pressure, though a cube keeps a shear stress of about 1 GPa, and aged them: it put a vacancy (neutral, and +2) or a proton at each O, or a hydride beside each metal atom, relaxed, undid that and relaxed again, and kept any form that was over 0.04 eV lower with no O–O or metal–metal bond. A wider search can still find lower ones. A sputtered or ALD film isn't made so, and its structure may differ.", "known_errors": "Such a form is almost never the stable one, and many sites have none. Of about 2,100, 99% lay over the mean of the two neighbouring charges in HSE06, and a neutral H atom by 1.7 to 3.2 eV. In eight small radicals in r²SCAN, each element's largest principal values were on average within 3% of those of PySCF with all electrons. In another, whose spin lies in a p orbital of O, r²SCAN's isotropic part there was 50% too large, and HSE06's 4%. At a Zn with spin in its d shell, the core's term that is left out can exceed the isotropic coupling. In six defects' cells in r²SCAN, four k-points moved the largest isotropic coupling by at most 3%, though in three the gap closed, so a larger cell, which wasn't tried, might not hold the electron so. LAK's and HSE06's values are at r²SCAN's structure, and would differ at their own. No second code has repeated a film.", "lab_check": "Against the largest principal values at ten nuclei, of interstitial Zn in ZnSe, H in CaF₂, muonium in MgO and the radicals ZnH, GaO and InO, HSE06's median miss was 5%, with eight within 30%, which passes our bars of 15% and three quarters. r²SCAN's was 5%, and LAK's 6%. But the only Ga and In among them, in GaO and InO, were 46 and 68% too small in HSE06, 30 and 44% in r²SCAN, and 10 and 12% in LAK. We found no measured coupling of a vacancy, or in a film.", "series": "Hyperfine couplings: added H atoms in amorphous In–Ga–Zn oxide (In:Ga:Zn = 2:2:1)", "cell": {"name": "cell 2, site 139", "atoms_with_no_defect": "In28 Ga28 Zn14 O98", "side_Å": 12.9, "film's_density_g/cm³": 5.88}, "charge": "0", "hydrogen_is": "H on metal", "electrons": "one fewer than O²⁻, OH⁻, H⁻ and H₂ need, as with a neutral H atom or a hole on O", "spin's_spread": {"r²SCAN": 0.025, "LAK": 0.026, "HSE06": 0.023}, "atom_with_the_most_spin_in_its_sphere": {"r²SCAN": "H 168", "LAK": "H 168", "HSE06": "H 168"}, "nuclei,_which_are_any_H_and_the_atoms_with_the_most_spin_or_contact_density": [{"nucleus": "¹H of atom 168", "neighbours_(and_how_many_O_each_metal_has)": "In at 2.27 Å (4 O), In at 2.35 Å (6 O); nearest O at 2.10 and 2.27 Å", "spin_in_s,_p_and_d": {"r²SCAN": "0.304 0.001 0.000", "LAK": "0.308 0.001 0.000", "HSE06": "0.309 0.001 0.000"}, "isotropic_coupling_MHz": {"r²SCAN": 1174, "LAK": 1181, "HSE06": 1177}, "principal_values_MHz": {"r²SCAN": [1170, 1174, 1179], "LAK": [1177, 1181, 1186], "HSE06": [1172, 1176, 1181]}}, {"nucleus": "¹⁷O of atom 112", "neighbours_(and_how_many_O_each_metal_has)": "Ga at 1.83 Å (4 O), In at 2.20 Å (6 O), In at 2.27 Å (6 O); H at 2.10 Å", "from_the_defect_Å": 2.1, "in_the_perfect_film": "Ga at 1.83 Å (4 O), In at 2.24 Å (6 O), In at 2.24 Å (6 O)", "moved_from_there_Å": 0.14, "spin_in_s,_p_and_d": {"r²SCAN": "0.008 0.106 0.000", "LAK": "0.008 0.119 0.000", "HSE06": "0.008 0.103 0.000"}, "isotropic_coupling_MHz": {"r²SCAN": -63, "LAK": -68, "HSE06": -61}, "principal_values_MHz": {"r²SCAN": [-42, -42, -104], "LAK": [-46, -46, -112], "HSE06": [-40, -41, -101]}}, {"nucleus": "¹⁷O of atom 111", "neighbours_(and_how_many_O_each_metal_has)": "Ga at 1.90 Å (4 O), In at 2.13 Å (4 O), Ga at 2.19 Å (5 O), In at 2.37 Å (6 O)", "from_the_defect_Å": 2.39, "in_the_perfect_film": "Ga at 1.89 Å (4 O), In at 2.12 Å (4 O), Ga at 2.24 Å (5 O), In at 2.39 Å (6 O)", "moved_from_there_Å": 0.08, "spin_in_s,_p_and_d": {"r²SCAN": "0.003 0.071 0.000", "LAK": "0.003 0.073 0.000", "HSE06": "0.003 0.069 0.000"}, "isotropic_coupling_MHz": {"r²SCAN": -20.9, "HSE06": -20.3}, "principal_values_MHz": {"r²SCAN": [-6.5, -7.0, -49.2], "LAK": [-10.9, -11.4, -52.1], "HSE06": [-6.2, -6.6, -48.1]}}, {"nucleus": "¹¹⁵In of atom 8", "neighbours": "O at 2.10, 2.14, 2.15, 2.20, 2.20 and 2.62 Å; nearest metal Zn at 3.20 Å", "from_the_defect_Å": 4.19, "in_the_perfect_film": "O at 2.11, 2.14, 2.15, 2.21, 2.24 and 2.49 Å; nearest metal Zn at 3.22 Å", "moved_from_there_Å": 0.05, "spin_in_s,_p_and_d": {"r²SCAN": "0.003 0.004 0.002", "LAK": "0.002 0.005 0.003", "HSE06": "0.002 0.004 0.002"}, "isotropic_coupling_MHz": {"r²SCAN": 72.6, "LAK": 64.3, "HSE06": 59.9}, "principal_values_MHz": {"r²SCAN": [66.2, 67.1, 84.4], "LAK": [57.4, 58.2, 77.4], "HSE06": [54.0, 54.6, 71.1]}}, {"nucleus": "⁶⁹Ga of atom 29", "neighbours": "O at 1.82, 1.83, 1.88 and 1.92 Å; nearest metal Ga at 3.08 Å", "from_the_defect_Å": 2.44, "in_the_perfect_film": "O at 1.82, 1.83, 1.87 and 1.93 Å; nearest metal Ga at 3.09 Å", "moved_from_there_Å": 0.04, "spin_in_s,_p_and_d": {"r²SCAN": "-0.003 -0.004 -0.001", "LAK": "-0.003 -0.005 -0.001", "HSE06": "-0.003 -0.004 -0.001"}, "isotropic_coupling_MHz": {"r²SCAN": -45.2, "LAK": -49.0, "HSE06": -43.9}, "principal_values_MHz": {"r²SCAN": [-44.2, -45.5, -46.0], "LAK": [-47.7, -49.2, -50.3], "HSE06": [-42.9, -44.2, -44.6]}}, {"nucleus": "⁶⁹Ga of atom 38", "neighbours": "O at 1.85, 1.86, 1.86 and 1.90 Å; nearest metal In at 2.82 Å", "from_the_defect_Å": 2.33, "in_the_perfect_film": "O at 1.85, 1.86, 1.86 and 1.89 Å; nearest metal In at 2.81 Å", "moved_from_there_Å": 0.02, "spin_in_s,_p_and_d": {"r²SCAN": "-0.004 -0.005 0.002", "LAK": "-0.004 -0.006 0.001", "HSE06": "-0.004 -0.005 0.002"}, "isotropic_coupling_MHz": {"r²SCAN": -66.9, "LAK": -66.7, "HSE06": -65.2}, "principal_values_MHz": {"r²SCAN": [-65.0, -67.4, -68.3], "LAK": [-64.6, -67.1, -68.4], "HSE06": [-63.0, -65.8, -66.6]}}, {"nucleus": "¹¹⁵In of atom 7", "neighbours": "O at 2.08, 2.09, 2.18, 2.27, 2.27 and 2.27 Å; H at 2.35 Å; nearest metal In at 3.16 Å", "from_the_defect_Å": 2.35, "in_the_perfect_film": "O at 2.08, 2.09, 2.16, 2.24, 2.26 and 2.26 Å; nearest metal In at 3.14 Å", "moved_from_there_Å": 0.03, "spin_in_s,_p_and_d": {"r²SCAN": "-0.005 -0.004 0.003", "LAK": "-0.005 -0.004 0.002", "HSE06": "-0.005 -0.004 0.003"}, "isotropic_coupling_MHz": {"r²SCAN": -137, "LAK": -119, "HSE06": -132}, "principal_values_MHz": {"r²SCAN": [-134, -138, -139], "LAK": [-116, -119, -121], "HSE06": [-128, -133, -135]}}, {"nucleus": "¹¹⁵In of atom 15", "neighbours": "O at 2.07, 2.10, 2.13 and 2.13 Å; H at 2.27 Å; nearest metal In at 3.22 Å", "from_the_defect_Å": 2.27, "in_the_perfect_film": "O at 2.06, 2.09, 2.12 and 2.16 Å; nearest metal In at 3.20 Å", "moved_from_there_Å": 0.07, "spin_in_s,_p_and_d": {"r²SCAN": "-0.007 -0.002 0.007", "LAK": "-0.006 -0.002 0.006", "HSE06": "-0.006 -0.001 0.007"}, "isotropic_coupling_MHz": {"r²SCAN": -184, "LAK": -165, "HSE06": -168}, "principal_values_MHz": {"r²SCAN": [-172, -188, -192], "LAK": [-153, -169, -173], "HSE06": [-153, -173, -177]}}], "ESR_pattern's_standard_deviation_mT": {"whole": {"r²SCAN": 32.6, "LAK": 30.7, "HSE06": 31.2}, "without_the_nucleus_that_adds_most": {"r²SCAN": 25.0, "LAK": 22.2, "HSE06": 23.1}}, "run_times": ["r²SCAN single point with spin, and hyperfine couplings, in VASP (169 atoms): 2,382 s on 16 vCPUs (Intel Xeon).", "LAK single point with spin, and hyperfine couplings, in VASP (169 atoms): 2,332 s on 16 vCPUs (Intel Xeon).", "HSE06 single point with spin, and hyperfine couplings, in VASP (169 atoms): 4,318 s on 32 vCPUs (AMD EPYC)."]}